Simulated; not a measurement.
{"formula": "Zr7Co2Au2", "space_group": "Imm2", "property": "magnetic ground state among collinear orders", "method": {"name": "r²SCAN", "program": "dft", "known_error": "On metals of V to Ni other than oxides and halides in our tests, it told rightly whether a magnet has a net moment or is an antiferromagnet in 82 of 96, made strong magnets' net moments 14% too large on average, and gave moments to 13 of 22 that have no magnetic order. Its competing phases and elements may have used any of our builds. Put on one zero, their energies agreed within 0.13 meV per atom in nine of ten, but about one magnetic run in fifty ended in another state."}, "notes": ["The values leave out spin–orbit coupling.", "r²SCAN puts the magnetic metals Cr, Fe and Co too low in energy beside many of their compounds, so one that has been made can seem unstable, most of all where that element is among its competing phases."], "structure": {"cell": {"a": 3.335, "b": 14.351, "c": 9.238}, "sites": [["Zr", "2a", 0, 0, 0], ["Zr", "4d", 0, 0.1285, 0.4224], ["Zr", "4d", 0, 0.3149, 0.6285], ["Zr", "4d", 0, 0.3564, 0.2756], ["Co", "4d", 0, 0.2352, 0.9387], ["Au", "2a", 0, 0, 0.6614], ["Au", "2b", 0, 0.5, 0.7601]], "relaxed_in": "r²SCAN", "starting_structure": "a calculated one from the Alexandria database"}, "values": {"magnetic_order": "none", "kind_of_order_is_decided_in_this_method": true, "net_moment_μB_per_formula_unit": 0.0}, "ground_state": {"method": "r²SCAN", "program": "dft", "energy_above_hull_meV_per_atom": 83}, "notes_on_the_results": {"notes": ["No lower state came from starting with parallel or opposed spins."]}}